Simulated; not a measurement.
{"formula": "Ba5SiO4Cl6", "space_group": "C2/c", "property": "Bader charges", "method": {"name": "r²SCAN, with Bader's analysis of the density", "program": "our DFT code", "known_error": "In our tests on over 100 crystals, our DFT code's and VASP's mean charges of an element differed by 0.01 e in the median, and by about 0.3 e at most, in perchlorates, where our DFT code's match a calculation with all the electrons."}, "notes": ["A Bader charge is not an oxidation state: in a salt it's usually smaller, and in an alloy it also counts how the atoms share the space.", "Our own script averages the atoms' charges, and gives any maximum of the density on a bond between two like atoms of a non-metal or metalloid to those atoms.", "The remaining notes are on the crystal's structure and ground state.", "The gap in r²SCAN is typically 20 to 30% too narrow, by our tests."], "values": {"mean_charges_e": {"Ba": 1.62, "Si": 3.28, "O": -1.61, "Cl": -0.82}, "mean_basin_volumes_Å3": {"Ba": 26.0, "Si": 2.9, "O": 17.4, "Cl": 32.7}}, "structure": {"cell": {"a": 9.485, "b": 14.791, "c": 11.777, "beta": 104.7}, "sites": [["Ba", "4e", 0, 0.7019, 0.25], ["Ba", "8f", 0.0541, 0.1271, 0.4803], ["Ba", "8f", 0.1535, 0.4225, 0.1334], ["Si", "4e", 0, 0.9227, 0.25], ["O", "8f", 0.0786, 0.02, 0.8674], ["O", "8f", 0.1211, 0.1438, 0.7145], ["Cl", "4c", 0.25, 0.25, 0], ["Cl", "4e", 0, 0.2584, 0.25], ["Cl", "8f", 0.1314, 0.3499, 0.5498], ["Cl", "8f", 0.1771, 0.4713, 0.8674]], "relaxed_in": "r²SCAN", "starting_structure": "a measured one from the Crystallography Open Database"}, "ground_state": {"method": "r²SCAN", "program": "our DFT code", "energy_above_hull_meV_per_atom": 0, "magnetic_order": "none"}, "run_times": {"this_property": ["Our DFT code, r²SCAN single point with Bader charges (32 atoms, 63 k-points): 25 s on 16 vCPUs (AMD EPYC)."]}}